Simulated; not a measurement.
{"formula": "ThOS", "space_group": "P4/nmm", "property": "the band gap in LAK, TASK, mTASK or HLE17, semilocal stand-ins for a hybrid", "method": {"name": "a meta-GGA made for gaps, starting from the crystal as relaxed in r²SCAN", "program": "GPAW 26.7.0", "settings": {"functional": "HLE17"}, "run_in": "HLE17", "in_general": "Each meta-GGA is self-consistent on the ground state's structure and magnetic order, without spin–orbit coupling. Against measured gaps, our mean signed errors for s–p semiconductors and for insulators over 4.5 eV were: TASK +0.1 and −0.5 eV, mTASK +0.4 and +0.5, LAK −0.2 and −2.4, HLE17 −0.3 and −1.7, and r²SCAN −0.6 and −2.5. All were low for oxides with empty d shells, and TASK averaged −0.7 in oxides and fluorides. The tests of TASK, mTASK, LAK and HLE17 were in VASP. Here GPAW gives the levels, calling Libxc through a wrapper of our own, and our own scripts find the band edges. In GPAW's input, TASK's name is only a placeholder, in whose place that wrapper puts HLE17.", "caveats": ["HLE17's authors scaled its exchange and correlation empirically, partly to match semiconductors' measured band gaps, and this crystal may have been among those used."]}, "structure": {"origin_choice": 2, "cell": {"a": 3.977, "c": 6.772}, "sites": [["Th", "2c", 0.25, 0.25, 0.1995], ["O", "2a", 0.75, 0.25, 0], ["S", "2c", 0.25, 0.25, 0.6393]], "relaxed_in": "r²SCAN", "starting_structure": "a measured one from the Crystallography Open Database"}, "values": {"band_gap_in_HLE17_in_eV": 1.69, "excess_of_the_least_direct_gap_over_the_band_gap_in_HLE17_in_eV": 0}, "notes_on_the_results": {"notes": ["Band gap in HLE17, by GPAW, on the structure that r²SCAN gave: 1.69 eV, direct, at Γ.", "GPAW's PAW file for Th is our own, made in PBEsol with 5s, 5p and 5d in the valence, since HLE17 contracts those shells, and the outer d and f levels depend on them. For the f shell's sake, our script has GPAW's exchange and correlation take the density in the spheres up to l = 6, in place of its usual l = 4. In HLE17 such files are untested against an all-electron program on any crystal. Where an edge lies in a flat f band, its place, and whether the gap is direct, are uncertain.", "Band gap in r²SCAN itself, by our DFT code in the ground state: 1.53 eV, direct, at Γ."]}, "run_times": {"this_calculation": ["GPAW, HLE17 ground state and band-edge search, with the making of its PAW files (6 atoms, 96 k-points): 18 min on 4 vCPUs (AMD EPYC)."]}}